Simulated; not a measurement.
{"formula": "Cs2Nb3O5Cl7", "space_group": "C2/c", "property": "band gap", "method": {"name": "HSE06, without phonons or spin–orbit coupling, but for the values that name the coupling", "program": "dft", "known_error": "In our tests on 25 oxides of early transition metals to which it gave 2 to 4 eV, HSE06 missed the measured gap, mostly an edge of absorption, by 0.4 eV on average, and was usually too wide."}, "values": {"band_gap_eV": 3.71, "gap_type": "direct", "valence_top_at": "Γ", "conduction_bottom_at": "Γ", "least_direct_gap_eV": 3.71, "band_gap_with_spin_orbit_eV": 3.68}, "structure": {"cell": {"a": 17.177, "b": 8.874, "c": 11.096, "beta": 109.7}, "sites": [["Cs", "8f", 0.1996, 0.0468, 0.3545], ["Nb", "4e", 0, 0.4657, 0.25], ["Nb", "8f", 0.0028, 0.2128, 0.976], ["O", "4a", 0, 0, 0], ["O", "8f", 0.0008, 0.3981, 0.8764], ["O", "8f", 0.0007, 0.2868, 0.1247], ["Cl", "4e", 0, 0.9051, 0.25], ["Cl", "8f", 0.1467, 0.2102, 0.616], ["Cl", "8f", 0.1481, 0.4414, 0.3257], ["Cl", "8f", 0.1515, 0.2178, 0.0419]], "relaxed_in": "r²SCAN+rVV10", "starting_structure": "a calculated one from the Materials Project"}, "ground_state": {"method": "r²SCAN+rVV10", "program": "dft", "energy_above_hull_meV_per_atom": 0, "band_gap_eV": 2.85, "magnetic_order": "none"}, "notes_on_the_results": {"notes": ["The gap with spin–orbit coupling is HSE06's, less the 0.03 eV that the coupling takes from the gap in r²SCAN on this structure."]}, "run_times": {"this_property": ["HSE06 single point with band energies (34 atoms, 15 k-points, bands at 6 k-points): 38 s on 32 vCPUs (AMD EPYC).", "r²SCAN single point (34 atoms, 15 k-points): 19 s on 4 vCPUs (AMD EPYC).", "r²SCAN single point (34 atoms, 60 k-points): 18 s on 16 vCPUs (AMD EPYC).", "r²SCAN single point with band energies, 2 runs (34 atoms, 15 k-points): 15 s (bands at 20 k-points) and 27 s (bands at 51 k-points) on 16 vCPUs (AMD EPYC).", "r²SCAN+SOC single point with band energies (34 atoms, 15 k-points, with a search for the band edges over many further k-points): 46 s on 16 vCPUs (AMD EPYC).", "Together these used 50 vCPU-minutes.", "Of these, the runs added for a study of the band edges with spin–orbit coupling (methods run: r²SCAN, r²SCAN+SOC) used 30 vCPU-minutes.", "A calculation may also rest on runs that weren't added for it."]}}